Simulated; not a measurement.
{"material": "amorphous SiO₂/largely crystalline HfO₂ with an oxide layer of 50% Ta and 50% W, at 3.6×10¹⁴ cations/cm²", "family": "thinner and thicker dipole layers between amorphous silica and largely crystalline hafnia", "design": {"dopant": "W", "codopant": "Ta", "share": 50, "cations": 4}, "added_cations_1e14_per_cm2": {"Ta": 1.81, "W": 1.81}, "method": "Learned potentials made this structure. NEP89 quenched the two films, and PET-MAD relaxed them, and then, with every mass set to 25 u, melted the middle of the stack at 5000 K, held it at 3200 K for 4.5 ps, cooled it to 1400 K in 9 ps and then to 100 K, and relaxed it. r²SCAN at 500 eV (PAW, Γ point, dipole correction) then relaxed it for up to 12 steps, towards 0.12 eV/Å. Atoms tagged 0 stayed where the potentials put them, and those tagged 2 moved as one body. The undoped stacks' and crystalline oxides' values were calculated beforehand in the DFT code, with the same PAW files. A threshold shift is the vacuum step of a blank, which is the same stack with a layer of HfO₂, less this stack's. The blank's layer has as many cations as this one. What HSE06 adds to the blank is taken from a blank with eight. No cell was tested for whether bonds still join the silica to the hafnia.", "check_against_measurements": "At this dose the method failed its check. With La, Al and Y, mean shifts from the blank were 0.165 V off, where predicting no shift gives 0.166, though the three came out in the measured order. From the stack with no layer, which wasn't the check's zero, they were 0.05 V off. The measured values were interpolated or scaled from other doses, and the other elements and quantities are unchecked at this one. Measured with Ta alone, in other stacks: about +0.1 V from a cap of unknown dose (Sato et al., VLSI Symposium 2008). No measured shift was compared for W.", "limits": "There is no silicon channel, gate metal or fixed charge, and the layer was put at the interface by hand. The potentials have no explicit long-range electrostatics. PET-MAD's energies favour large dipoles more than r²SCAN's do, so it probably exaggerates differences between layers. The slab's free faces can set its gap. The melt's height is fixed by an assumed volume for each oxide, which the added thickness mostly repeats.", "note": "This is one small glass. Its step scatters from glass to glass by 0.6 to 1.2 V, depending on the layer, so only the mean of many is a prediction. A state's shares are as the DFT code divides it among the atoms, and another division would give other shares.", "zero_of_the_shifts": "The blank only adds HfO₂ to HfO₂, which should shift nothing, yet its vacuum step lies 0.21 ± 0.05 V from that of the stack with no layer, for an unknown cause. So the zero of these shifts is unsure by about that much, and those from the blank were mostly more negative than the measured ones. This layer's mean shift is negative from the blank and positive from the stack with no layer, so the calculation doesn't show which way it moves a threshold.", "threshold_shift_of_all_cells_V": {"mean": -0.165, "standard_error": 0.078, "cells": 126, "mean_from_the_stack_with_no_layer": 0.047}, "r2SCAN": {"vacuum_step_hafnia_less_silica_eV": -2.407, "slab_gap_eV": 2.898, "highest_filled_state_shares": {"Si": 0.03, "O": 0.96, "Hf": 0.01, "W": 0.0, "Ta": 0.0}, "lowest_empty_state_shares": {"Si": 0.01, "O": 0.39, "Hf": 0.05, "W": 0.55, "Ta": 0.0}, "threshold_shift_V": 0.238, "largest_force_left_eV_per_angstrom": 0.11, "dopants": {"Ta": {"effective_coordination_number": 4.56, "oxygen_bond_angstrom": 1.917, "share_of_its_oxygens_on_Si": 0.22, "share_of_its_oxygens_on_Hf": 0.78}, "W": {"effective_coordination_number": 4.59, "oxygen_bond_angstrom": 1.838, "share_of_its_oxygens_on_Si": 0.3, "share_of_its_oxygens_on_Hf": 0.5}}, "Si_O_Si_bridges": 40, "oxygens_on_one_Si": 16, "O_O_bonds": 0}, "structure_from_the_learned_potentials": {"cell_angstrom": [10.5, 10.5, 29.0], "elements": "Si Si O O Si O Si O Si Si O O O O O O Si O O Si O O Si O O O O O Si O O O O Si O O Si Si O O Si O Si Si O O Si Si O O O O O O Si O O O O O O O Si O O Si O Si Si O O Si O O O O O O Hf O Hf O O O Hf O O O O O O O Hf O O Hf O O O Hf O Hf Hf Hf Hf O Hf O Hf Hf O Hf O O O O O Hf O O Hf Hf O O Hf Hf O O O O O O O O O Hf Hf O O O Hf O Hf Hf W Ta O O O O W O O O O Ta O O O", "tags": "010100001110000111011110010011111110011000011100010101100011100111101110222111122111211111221222111121221221211221212112212121111211122211211112111111111111111", "positions_angstrom": [[4.026, 0.804, 6.259], [7.93, 2.412, 12.286], [7.85, 9.579, 5.413], [5.486, 5.274, 9.805], [6.425, 9.243, 6.17], [7.815, 1.216, 8.626], [9.622, 6.257, 6.088], [5.628, 2.714, 8.906], [2.721, 7.402, 16.036], [2.505, 2.634, 10.85], [3.224, 6.869, 14.565], [0.784, 2.546, 5.568], [5.471, 4.987, 5.619], [0.204, 5.222, 5.388], [9.85, 6.064, 7.707], [7.62, 6.548, 10.354], [6.531, 1.595, 9.636], [0.921, 7.494, 13.788], [6.724, 6.075, 7.68], [6.414, 6.479, 9.257], [10.099, 4.29, 9.573], [3.631, 3.704, 10.404], [10.296, 4.158, 11.172], [9.876, 7.841, 5.741], [8.093, 5.905, 5.578], [1.902, 9.91, 9.627], [2.8, 4.302, 5.507], [1.184, 4.244, 7.58], [1.285, 3.575, 15.028], [5.707, 0.2, 10.014], [1.495, 6.135, 9.496], [2.13, 1.943, 9.44], [8.688, 1.011, 12.537], [4.692, 4.013, 9.222], [2.453, 6.278, 12.06], [3.598, 0.368, 7.792], [8.024, 10.09, 8.536], [1.214, 6.58, 11.042], [5.646, 7.926, 9.435], [4.524, 2.376, 6.103], [1.084, 0.961, 5.871], [5.212, 10.276, 5.786], [9.383, 9.387, 5.982], [6.266, 9.176, 10.319], [9.072, 3.509, 11.935], [3.059, 1.578, 11.954], [1.238, 4.073, 5.969], [2.177, 0.593, 8.581], [4.113, 4.438, 7.76], [3.008, 9.411, 11.961], [6.049, 7.687, 5.772], [2.146, 0.483, 14.339], [2.629, 0.649, 5.39], [7.9, 9.383, 9.977], [1.551, 9.542, 11.161], [6.734, 9.429, 7.773], [9.28, 9.691, 7.588], [1.032, 0.646, 7.459], [6.998, 2.304, 10.981], [1.197, 3.373, 11.445], [0.82, 8.118, 11.033], [10.432, 10.447, 5.29], [4.257, 4.004, 6.202], [4.77, 1.314, 16.236], [7.018, 2.747, 13.574], [2.025, 6.318, 13.624], [7.999, 5.564, 13.346], [0.467, 5.274, 8.6], [9.998, 8.082, 14.216], [6.12, 9.316, 17.118], [9.386, 7.009, 15.302], [6.55, 6.152, 6.086], [5.483, 9.833, 22.899], [7.949, 8.414, 21.556], [2.933, 9.957, 23.012], [4.797, 2.415, 18.527], [1.44, 4.903, 14.129], [0.218, 1.328, 20.954], [10.25, 0.732, 13.701], [10.456, 9.984, 23.055], [9.785, 1.41, 22.702], [1.78, 8.664, 16.387], [0.284, 8.251, 21.088], [2.289, 1.45, 17.583], [9.552, 4.747, 22.569], [6.91, 6.984, 16.564], [6.216, 8.677, 11.844], [2.244, 6.626, 19.209], [6.38, 7.14, 14.185], [0.029, 4.924, 20.839], [3.044, 6.614, 22.94], [7.973, 4.562, 21.385], [0.561, 1.583, 18.862], [0.548, 3.073, 22.848], [8.418, 6.44, 23.03], [6.704, 10.018, 21.329], [8.734, 1.417, 15.076], [0.642, 0.02, 12.034], [5.44, 4.855, 20.908], [1.4, 5.087, 18.056], [5.512, 1.358, 21.093], [0.214, 9.49, 17.2], [4.188, 8.296, 22.45], [1.878, 3.069, 21.323], [3.882, 7.971, 18.998], [2.701, 8.323, 21.036], [1.589, 10.02, 21.406], [5.224, 6.538, 18.746], [4.24, 1.11, 22.703], [8.886, 2.545, 16.69], [8.177, 4.288, 15.931], [9.61, 8.089, 22.607], [0.358, 6.5, 22.911], [5.296, 8.249, 20.712], [2.778, 4.861, 21.095], [6.791, 9.804, 14.734], [5.765, 1.8, 23.71], [8.784, 4.73, 19.34], [7.044, 9.958, 19.335], [8.635, 3.02, 23.411], [6.914, 6.388, 21.512], [5.702, 0.509, 18.222], [8.024, 0.93, 21.981], [9.144, 8.526, 17.768], [4.307, 4.997, 22.604], [7.534, 7.211, 12.232], [10.208, 0.93, 17.164], [0.983, 10.095, 19.101], [7.04, 4.21, 18.491], [3.464, 3.074, 22.773], [0.572, 3.677, 16.511], [10.03, 5.616, 18.192], [7.11, 1.638, 16.981], [5.536, 6.826, 22.886], [2.718, 1.205, 21.181], [1.671, 6.524, 21.341], [6.665, 1.287, 14.892], [4.142, 9.931, 18.816], [5.996, 4.353, 23.39], [9.372, 2.805, 18.771], [5.212, 4.56, 18.912], [4.103, 7.776, 16.808], [7.361, 8.034, 18.242], [6.825, 2.867, 22.471], [3.566, 2.462, 16.983], [7.86, 5.942, 15.144], [1.571, 3.277, 19.314], [4.214, 9.264, 14.415], [5.011, 1.034, 13.617], [10.156, 9.527, 14.978], [3.469, 0.201, 13.25], [7.783, 6.588, 19.657], [9.027, 8.25, 12.953], [10.472, 5.716, 11.644], [2.85, 3.088, 15.384], [5.637, 8.487, 15.346], [3.54, 4.269, 17.629], [0.495, 2.497, 14.171], [1.876, 6.138, 16.534]]}, "structure_after_r2SCAN": {"cell_angstrom": [10.5, 10.5, 29.0], "elements": "Si Si O O Si O Si O Si Si O O O O O O Si O O Si O O Si O O O O O Si O O O O Si O O Si Si O O Si O Si Si O O Si Si O O O O O O Si O O O O O O O Si O O Si O Si Si O O Si O O O O O O Hf O Hf O O O Hf O O O O O O O Hf O O Hf O O O Hf O Hf Hf Hf Hf O Hf O Hf Hf O Hf O O O O O Hf O O Hf Hf O O Hf Hf O O O O O O O O O Hf Hf O O O Hf O Hf Hf W Ta O O O O W O O O O Ta O O O", "tags": "010100001110000111011110010011111110011000011100010101100011100111101110222111122111211111221222111121221221211221212112212121111211122211211112111111111111111", "positions_angstrom": [[4.026, 0.804, 6.259], [8.03, 2.461, 12.262], [7.85, 9.579, 5.413], [5.525, 5.279, 9.808], [6.425, 9.243, 6.17], [7.815, 1.216, 8.626], [9.622, 6.257, 6.088], [5.628, 2.714, 8.906], [2.977, 7.55, 15.975], [2.56, 2.642, 10.831], [3.46, 6.954, 14.519], [0.784, 2.546, 5.568], [5.471, 4.987, 5.619], [0.204, 5.222, 5.388], [9.85, 6.064, 7.707], [7.67, 6.575, 10.34], [6.553, 1.612, 9.643], [1.163, 7.603, 13.767], [6.724, 6.075, 7.68], [6.442, 6.488, 9.258], [10.138, 4.306, 9.607], [3.644, 3.742, 10.383], [10.391, 4.186, 11.193], [9.876, 7.841, 5.741], [8.093, 5.905, 5.578], [1.972, 9.911, 9.642], [2.8, 4.302, 5.507], [1.184, 4.244, 7.58], [1.544, 3.68, 15.027], [5.739, 0.217, 10.058], [1.536, 6.131, 9.467], [2.136, 1.942, 9.446], [8.833, 1.083, 12.543], [4.718, 4.032, 9.208], [2.623, 6.305, 12.016], [3.598, 0.368, 7.792], [8.024, 10.09, 8.536], [1.357, 6.583, 11.019], [5.657, 7.927, 9.47], [4.524, 2.376, 6.103], [1.084, 0.961, 5.871], [5.212, 10.276, 5.786], [9.383, 9.387, 5.982], [6.289, 9.182, 10.334], [9.148, 3.579, 11.952], [3.201, 1.612, 11.92], [1.238, 4.073, 5.969], [2.177, 0.593, 8.581], [4.113, 4.438, 7.76], [3.17, 9.434, 11.964], [6.049, 7.687, 5.772], [2.4, 0.58, 14.339], [2.629, 0.649, 5.39], [7.92, 9.378, 9.978], [1.698, 9.546, 11.185], [6.734, 9.429, 7.773], [9.28, 9.691, 7.588], [1.032, 0.646, 7.459], [7.071, 2.315, 10.983], [1.252, 3.338, 11.478], [0.973, 8.122, 11.065], [10.432, 10.447, 5.29], [4.257, 4.004, 6.202], [5.036, 1.447, 16.186], [7.163, 2.823, 13.582], [2.246, 6.406, 13.59], [8.206, 5.669, 13.312], [0.467, 5.274, 8.6], [10.224, 8.178, 14.171], [6.351, 9.442, 17.102], [9.642, 7.095, 15.261], [6.55, 6.152, 6.086], [5.777, 9.999, 22.873], [8.243, 8.58, 21.531], [3.227, 10.122, 22.987], [5.091, 2.578, 18.472], [1.653, 5.006, 14.126], [0.515, 1.508, 20.935], [10.424, 0.84, 13.688], [10.75, 10.15, 23.03], [10.079, 1.576, 22.677], [2.084, 8.842, 16.357], [0.577, 8.408, 21.068], [2.591, 1.615, 17.563], [9.846, 4.913, 22.544], [7.21, 7.112, 16.552], [6.3, 8.694, 11.868], [2.551, 6.77, 19.19], [6.587, 7.199, 14.182], [0.322, 5.087, 20.821], [3.338, 6.78, 22.914], [8.267, 4.728, 21.36], [0.844, 1.751, 18.812], [0.842, 3.239, 22.823], [8.712, 6.605, 23.004], [6.998, 10.184, 21.304], [8.931, 1.48, 15.064], [0.806, 0.034, 12.072], [5.727, 5.01, 20.878], [1.678, 5.232, 18.01], [5.807, 1.524, 21.068], [0.488, 9.635, 17.157], [4.482, 8.462, 22.425], [2.172, 3.235, 21.298], [4.162, 8.128, 18.952], [2.995, 8.489, 21.011], [1.883, 10.186, 21.38], [5.56, 6.727, 18.745], [4.534, 1.276, 22.678], [9.13, 2.641, 16.644], [8.45, 4.392, 15.904], [9.904, 8.255, 22.582], [0.652, 6.665, 22.886], [5.584, 8.418, 20.702], [3.072, 5.027, 21.07], [7.04, 9.872, 14.702], [6.06, 1.966, 23.685], [9.078, 4.885, 19.316], [7.315, 10.116, 19.313], [8.929, 3.185, 23.386], [7.208, 6.554, 21.487], [5.98, 0.642, 18.198], [8.318, 1.095, 21.956], [9.407, 8.692, 17.733], [4.601, 5.163, 22.579], [7.707, 7.299, 12.197], [10.508, 1.072, 17.11], [1.24, 10.264, 19.078], [7.314, 4.393, 18.482], [3.758, 3.24, 22.748], [0.891, 3.813, 16.535], [10.321, 5.781, 18.185], [7.375, 1.745, 16.986], [5.83, 6.992, 22.861], [3.012, 1.371, 21.156], [1.965, 6.69, 21.316], [6.866, 1.349, 14.869], [4.4, 10.084, 18.799], [6.29, 4.518, 23.365], [9.648, 2.96, 18.721], [5.492, 4.739, 18.875], [4.366, 7.856, 16.775], [7.627, 8.174, 18.207], [7.119, 3.033, 22.446], [3.862, 2.622, 16.936], [8.107, 6.046, 15.11], [1.863, 3.437, 19.3], [4.444, 9.34, 14.413], [5.234, 1.066, 13.557], [10.393, 9.62, 14.947], [3.672, 0.269, 13.204], [8.103, 6.752, 19.648], [9.222, 8.332, 12.932], [10.628, 5.732, 11.67], [3.126, 3.22, 15.339], [5.873, 8.576, 15.322], [3.834, 4.443, 17.567], [0.7, 2.583, 14.241], [2.103, 6.324, 16.513]]}, "run_times": ["melt and quench of 2 cells with the learned potential PET-MAD, 64 runs (159 atoms): 2,509 to 5,052 s each on 4 vCPUs (AMD EPYC, Intel Xeon).", "r²SCAN relaxation, 128 runs (159 atoms): 104 to 680 s each on 16 vCPUs (AMD EPYC, Intel Xeon).", "HSE06 single point, 4 runs (159 atoms): 399 to 726 s each on 16 vCPUs (AMD EPYC)."]}